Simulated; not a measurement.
{"formula": "BaYAgS3", "space_group": "C2/m", "property": "electric field gradients and quadrupole couplings", "method": {"name": "r²SCAN+rVV10", "program": "dft", "known_error": "In our tests on 74 crystals, 83 quadrupole couplings of various elements lay typically 10% from the measured ones, and within 25% four times in five, though small ones can be far off."}, "notes": ["The gradients are for atoms at rest. Vzz is the tensor's principal value of largest size. A coupling is the size of eQVzz/h, for the isotope's tabulated quadrupole moment Q (Stone, IAEA, INDC(NDS)-0833, 2021). A site's number counts its element's sites in the structure's order.", "The remaining notes are on the crystal's structure and ground state.", "r²SCAN+rVV10 puts Cu's and Ag's filled d levels too high, so such a compound's gap is typically 0.6 to 1.1 eV too narrow, and can close."], "caution": "Some of these results are doubtful; see the notes after them.", "values": {"sites": {"Ag": {"Vzz_1e21_V_per_m2": -5.62, "asymmetry": 0.3}, "Ba": {"Vzz_1e21_V_per_m2": 4.11, "asymmetry": 0.98, "isotope": "137Ba", "quadrupole_coupling_size_MHz": 23.5, "highest_NQR_line_MHz": 13.5}, "Y": {"Vzz_1e21_V_per_m2": -2.04, "asymmetry": 0.45}, "S1": {"Vzz_1e21_V_per_m2": 10.0, "asymmetry": 0.04, "Vzz_axis": "towards a neighbouring Ag", "isotope": "33S", "quadrupole_coupling_size_MHz": 16.8, "highest_NQR_line_MHz": 8.39}, "S2": {"Vzz_1e21_V_per_m2": -5.32, "asymmetry": 0.15, "Vzz_axis": "along a (towards a neighbouring Y)", "isotope": "33S", "quadrupole_coupling_size_MHz": 8.92, "highest_NQR_line_MHz": 4.48}, "S3": {"Vzz_1e21_V_per_m2": -0.76, "asymmetry": 0.06, "Vzz_axis": "at 60° to its shortest bond (to Y)", "isotope": "33S", "quadrupole_coupling_size_MHz": 1.28, "highest_NQR_line_MHz": 0.641}, "S4": {"Vzz_1e21_V_per_m2": 2.72, "asymmetry": 0.61, "Vzz_axis": "towards a neighbouring Ag", "isotope": "33S", "quadrupole_coupling_size_MHz": 4.57, "highest_NQR_line_MHz": 2.42}}}, "structure": {"cell": {"a": 17.456, "b": 4.042, "c": 8.522, "beta": 103.05}, "sites": [["Ag", "4i", 0.0185, 0, 0.71], ["Ba", "4i", 0.3648, 0, 0.93], ["Y", "4i", 0.3363, 0, 0.4186], ["S", "2a", 0, 0, 0], ["S", "2d", 0, 0.5, 0.5], ["S", "4i", 0.1737, 0, 0.3681], ["S", "4i", 0.1765, 0, 0.8041]], "relaxed_in": "r²SCAN+rVV10", "starting_structure": "a calculated one from the Open Quantum Materials Database"}, "ground_state": {"method": "r²SCAN+rVV10", "program": "dft", "energy_above_hull_meV_per_atom": 17, "magnetic_order": "none"}, "notes_on_the_results": {"notes": ["By Löwdin's projections, S1's p orbital along the axis of Vzz holds 1.55 electrons, and the two across it 1.65 each on average; S2's p orbital along the axis of Vzz holds 1.67 electrons, and the two across it 1.64 each on average; S4's p orbital along the axis of Vzz holds 1.61 electrons, and the two across it 1.62 each on average. These counts move charge from anions to cations, so they compare only between sites with like neighbours, and to about 0.03 electron. In our tests an imbalance of under 0.2 electron followed the gradient poorly.", "Where the asymmetry is near 1, Vzz's sign and axis say little.", "The remaining notes are on the crystal's structure and ground state.", "The crystal lies 17 meV per atom above another structure of this formula, one from OQMD in space group Cmcm."]}, "run_times": {"this_property": ["r²SCAN+rVV10 single point with electric field gradients (12 atoms, 162 k-points): 8 s on 16 vCPUs (AMD EPYC).", "r²SCAN+rVV10 single point (12 atoms, 162 k-points): 12 s on 16 vCPUs (AMD EPYC).", "Together these used 5.3 vCPU-minutes."]}}